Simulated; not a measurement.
{"formula": "TlSr2RuO6", "space_group": "C2/m", "property": "orbital make-up of the electronic states", "method": {"name": "r²SCAN, with Löwdin's projections of the states", "program": "our DFT code", "known_error": "In our tests on 61 crystals, our DFT code and VASP agreed within 0.05 eV on a centre and 1 point on a share nine times in ten, but another choice of orbitals often changes a share by 10 to 60% of itself, and typically moves a centre by 0.1 eV, or by 0.3 for an early metal's d and 0.7 for a metal's p."}, "notes": ["Our DFT code projects the states on free atoms' orbitals, made orthogonal by Löwdin's method, and our own script averages over energy, so counts and shares are approximate.", "A shell's centre is the mean energy of the middle 80% of its filled states, over all its element's atoms, and its marks are the means around their 10% and 90% points. Its count includes its share of the bonds, so a formally empty shell has one too.", "What a shell has below the lowest energy that is counted, as in the 2s bands of N, O and F, is left out, so its count can be short.", "Energies are from the valence-band top, and states are counted down to −12 eV, or −17 for Tl 6s. A shell may have gaps between its marks, so its centre is a mean and needn't be a level. Weight in a distant band can pull a mark far out, and the centre too.", "The shares of the highest filled and the lowest empty state are means over any states that are degenerate with them. Those within 0.3 eV can differ, since a flatter band nearby can outweigh that state.", "The rest of the states lies in shells that aren't named, such as most elements' outer s, or in no orbital, as between the atoms. Most metals' empty p shells aren't projected on, so their neighbours' counts and shares take in part of that weight.", "The empty d shell of Sr is projected on for the shares, and not for the counts.", "The d shell of Sr is wide enough to take in part of the neighbours' states, so its weight in the filled states can be too high.", "These states are calculated without spin–orbit coupling, which would split Tl 6p.", "The remaining notes are on the crystal's structure and ground state.", "The magnetic orders were compared without spin–orbit coupling, which is strong on Ru, and can change which is lowest.", "r²SCAN can choose the wrong magnetic order, or give one to a crystal that really has none."], "caution": "The crystal's structure or ground state is in some doubt; see the notes after the results.", "values": {"filled_shells": {"Tl 6s": {"electrons_per_atom": 0.7, "centre_eV": -6.42, "lower_mark_eV": -7.3, "upper_mark_eV": -2.8}, "Tl 6p": {"electrons_per_atom": 0.7, "centre_eV": -3.83, "lower_mark_eV": -5.6, "upper_mark_eV": -1.5}, "Ru 4d": {"electrons_per_atom": 5.5, "centre_eV": -4.07, "lower_mark_eV": -5.9, "upper_mark_eV": -0.3}, "O 2p": {"electrons_per_atom": 5.0, "centre_eV": -2.52, "lower_mark_eV": -5.5, "upper_mark_eV": -0.9}}, "shares_within_0.3_eV_of_the_valence_band_top_percent": {"O 2p": 55, "Ru 4d": 37, "Sr 4d": 3, "Tl 6p": 1, "the rest": 3}, "shares_within_0.3_eV_of_the_conduction_band_bottom_percent": {"Ru 4d": 47, "O 2p": 23, "Tl 6s": 18, "Sr 4d": 2, "the rest": 9}, "shares_of_the_highest_filled_state_percent": {"O 2p": 60, "Ru 4d": 34, "Sr 4d": 3, "Tl 6s": 1, "the rest": 3}, "shares_of_the_lowest_empty_state_percent": {"Ru 4d": 45, "O 2p": 22, "Tl 6s": 20, "Sr 4d": 2, "the rest": 10}}, "structure": {"cell": {"a": 9.894, "b": 5.728, "c": 5.855, "beta": 124.71}, "sites": [["Tl", "2a", 0, 0, 0], ["Sr", "4i", 0.2465, 0, 0.7347], ["Ru", "2d", 0, 0.5, 0.5], ["O", "4i", 0.2701, 0, 0.1796], ["O", "8j", 0.0526, 0.2622, 0.3228]], "relaxed_in": "r²SCAN", "starting_structure": "a calculated one, made by putting other elements into a structure from the Materials Project or the Crystallography Open Database and relaxing it with the learned potential PET-OMat"}, "ground_state": {"method": "r²SCAN", "program": "our DFT code", "energy_above_hull_meV_per_atom": 16, "magnetic_order": "antiferromagnetic"}, "notes_on_the_results": {"notes": ["The remaining notes are on the crystal's structure and ground state.", "In its magnetic order, a distortion shifts atoms by up to 0.01 Å, which is averaged out in the structure that is given.", "Without a U, the gap in r²SCAN of a compound with moments on an open d shell can be several times too narrow."]}, "run_times": {"this_property": ["Our DFT code, r²SCAN single point with density of states, 2 runs (20 atoms, 100 k-points, 700-point k-mesh for the density of states, spin-polarised): 2.9 to 3.5 min each on 16 vCPUs (Intel Xeon).", "Of these, the runs added for the analysis of the shells (methods run: r²SCAN) used 46 vCPU-minutes.", "Of these, the runs added for the analysis of the band edges (methods run: r²SCAN) used 56 vCPU-minutes.", "A calculation may also rest on runs that weren't added for it."]}}